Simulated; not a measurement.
{"formula": "KCdF3", "space_group": "Pnma", "property": "Seebeck coefficient against doping and temperature", "of": {"carriers": "holes"}, "method": {"name": "Boltzmann equation at a constant relaxation time, on HSE06's bands with spin–orbit coupling, as our own script fitted them to its levels and r²SCAN's", "program": "The DFT code and BoltzTraP2 26.3.1", "known_error": "In our only tests with gaps over 1 eV in r²SCAN, on three oxides and TiCoSb, whose gaps reach 2.2 eV, it fell short of all 14 measured coefficients, typically by a third. Our checks add no k-points between the lines that a note describes, so a value can occasionally be off by several times what they show, above all where many bands cross near an edge, as in a supercell."}, "notes": ["Each mass is that of one parabolic band with as many holes and the same conductivity or Seebeck coefficient.", "The values without an axis are for grains of all orientations side by side.", "While one sign of carrier conducts, the coefficient depends on how the relaxation time changes with energy, and not on its length. The second set of values has scattering in proportion to the density of states, which in doped crystals missed measurements by more, nearly always falling short, and sometimes had the wrong sign.", "Doping only moves the Fermi level in the static crystal's bands, which is crude at 10²¹ per cm³. Phonon drag and polarons are left out, and whether the crystal can be so doped or so heated isn't calculated.", "The remaining notes are on the crystal's structure and ground state.", "The gap of a halide in r²SCAN is typically 25 to 35% too narrow, by our tests."], "caution": "Some of these results are doubtful; see the notes after them.", "structure": {"cell": {"a": 6.178, "b": 8.632, "c": 6.064}, "sites": [["K", "4c", 0.0436, 0.25, 0.4894], ["Cd", "4a", 0, 0, 0], ["F", "4c", 0.4753, 0.25, 0.5798], ["F", "8d", 0.2088, 0.5422, 0.707]], "relaxed_in": "r²SCAN", "starting_structure": "a measured one from the Crystallography Open Database"}, "values": {"net_doping_per_cm3": [1e+18, 1e+19, 1e+20, 1e+21], "seebeck_coefficient_microvolt_per_K": {"300 K": [711, 513, 314, 120], "600 K": [768, 570, 371, 173], "900 K": [800, 601, 403, 204]}, "seebeck_coefficient_with_scattering_by_density_of_states_microvolt_per_K": {"300 K": [709, 511, 313, 120], "600 K": [768, 569, 371, 173], "900 K": [799, 601, 402, 203]}, "seebeck_coefficient_by_axis_microvolt_per_K": {"a": {"300 K": [715, 517, 318, 122], "600 K": [770, 572, 373, 175], "900 K": [801, 603, 404, 205]}, "b": {"300 K": [705, 506, 308, 116], "600 K": [764, 566, 368, 171], "900 K": [797, 599, 400, 202]}, "c": {"300 K": [715, 516, 318, 121], "600 K": [770, 572, 373, 174], "900 K": [801, 602, 404, 205]}}, "conductivity_over_relaxation_time_1e18_per_ohm_m_s": {"300 K": [0.023, 0.23, 2.2, 22], "600 K": [0.021, 0.21, 2.1, 21], "900 K": [0.02, 0.2, 2.0, 20]}, "conductivity_over_relaxation_time_by_axis_1e18_per_ohm_m_s": {"a": {"300 K": [0.022, 0.22, 2.2, 22], "600 K": [0.022, 0.22, 2.2, 21], "900 K": [0.021, 0.21, 2.1, 21]}, "b": {"300 K": [0.024, 0.24, 2.4, 23], "600 K": [0.022, 0.22, 2.2, 21], "900 K": [0.021, 0.21, 2.1, 20]}, "c": {"300 K": [0.021, 0.21, 2.1, 21], "600 K": [0.02, 0.2, 2.0, 20], "900 K": [0.019, 0.19, 1.9, 19]}}, "fermi_level_below_the_valence_band_top_eV": {"300 K": [-0.16, -0.1, -0.04, 0.05], "600 K": [-0.36, -0.24, -0.12, 0.02], "900 K": [-0.57, -0.39, -0.21, -0.01]}, "conductivity_mass_in_electron_masses": {"300 K": [1.3, 1.3, 1.3, 1.3], "600 K": [1.3, 1.3, 1.3, 1.3], "900 K": [1.4, 1.4, 1.4, 1.4]}, "seebeck_mass_in_electron_masses": {"300 K": [5.4, 5.4, 5.3, 4.5], "600 K": [4.2, 4.2, 4.2, 3.8], "900 K": [3.6, 3.6, 3.5, 3.3]}, "highest_power_factor_over_relaxation_time_1e10_W_per_m_K2_s": {"300 K": 35, "600 K": 63, "900 K": 83}, "doping_at_that_power_factor_per_cm3": {"300 K": 5e+20, "600 K": 1e+21, "900 K": 1e+21}, "seebeck_coefficient_at_that_power_factor_microvolt_per_K": {"300 K": 170, "600 K": 173, "900 K": 204}, "gap_of_these_bands_eV": 5.41}, "ground_state": {"method": "r²SCAN", "program": "dft", "energy_above_hull_meV_per_atom": 0, "magnetic_order": "none"}, "notes_on_the_results": {"notes": ["The bands are r²SCAN's, corrected by a fit to HSE06's own levels at 38 k-points. Near the edges the fit misses a point that is left out of it by about 1 meV, on average.", "The bands have a gap of 5.41 eV, against a gap of 4.10 eV in r²SCAN with spin–orbit coupling.", "Within 0.3 eV of their top, the valence bands have maxima at Γ (one valley, shared by 3 bands) and at the zone-boundary point k = (0.5, 0, 0.5) (one valley). Here k is in the reciprocal axes of the conventional cell. Valleys with a barrier of under 15 meV between them count as one. Where two bands cross, the interpolation can make the crossing look like a valley.", "The sums count the calculated bands' states within 1.2 eV of the band edges, with BoltzTraP2's limit on the Fermi function's argument (fd._FD_XMAX) set to 60. For the second set, our script finds the mean squared velocity at each energy in bins of 0.005 meV, on up to eight randomly shifted k-meshes.", "BoltzTraP2 interpolated the bands from 775 k-points that symmetry leaves distinct, and misses further points near the edges by about 1 meV. The crystal's lattice planes lie up to 8.6 Å apart, so each k-point near a band edge was put on a line of 12 across the zone, at right angles to those planes. As a check, the sums were repeated with lines of half as many, and with a Fourier series that is smoother from one line to the next, each time with other random shifts. That changes the given tables of Seebeck coefficients and conductivities by 4% or less, with a coefficient's size taken as at least 86 μV/K and at most 500.", "The highest power factor is sought among the dopings of 10¹⁷ to 10²¹ per cm³ that give the coefficient the carriers' own sign, and leave the Fermi level within 0.5 eV of the gap. At 600 and 900 K it is still rising at one of those limits."]}, "run_times": {"this_property": ["r²SCAN+SOC single point with band energies, 7 runs (20 atoms, 36 k-points): from 23 s (bands at 8 k-points) to 63 s (bands at 67 k-points) on 16 vCPUs, summing to 4.8 min.", "Gaussian-process model of a hybrid's correction to the bands, 3 runs: 1 to 2 s each on 4 vCPUs (Intel Xeon), summing to 5 s.", "HSE06+SOC single point with band energies, 5 runs (20 atoms, 18 k-points, bands at 6 k-points, light settings): 94 s to 2.6 min each on 32 vCPUs (Intel Xeon), summing to 11 min.", "r²SCAN+SOC single point with band energies, 6 runs (20 atoms, 36 k-points): from 46 s to 2.5 min (both of those: bands at 76 k-points) on 16 vCPUs (Intel Xeon), summing to 10 min.", "BoltzTraP2, band interpolation and Boltzmann transport, 3 runs (20 atoms, 10 bands): from 12 s to 15 s (both of those: 775 irreducible k-points) on 4 vCPUs (AMD EPYC), summing to 40 s.", "BoltzTraP2, band interpolation and search for valleys (20 atoms, 10 bands, 324 irreducible k-points): 3 s on 4 vCPUs (AMD EPYC).", "Together these used 9.8 vCPU-hours."]}}